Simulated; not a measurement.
{"reaction": "[MoCp(CO)3]2 → 2 MoCp(CO)3", "what": "Splitting the dimer of tricarbonyl(cyclopentadienyl)molybdenum, in the gas", "ligands": {"Cp": "cyclopentadienyl", "CO": "carbonyl"}, "about": "Each species is calculated as one uncharged molecule in vacuum, in its lowest form found, whatever its form in a real solid, liquid or vapour. Molecules are chosen to fill series, and some have never been made.", "method": {"program": "The DFT code, in Gaussian basis sets, with all electrons and scalar relativity (X2C).", "structures": "Shapes, conformers and spins were searched with the learned potential OrbMol-v2. The lowest few of each spin were then relaxed in PBE0-D3(BJ), which also gave the harmonic vibrations. That used x2c-TZVPPall on C and H, and the energies' basis on other atoms.", "energies": "Single points on those structures, each with a search for lower electronic states, in x2c-TZVPPall (quadruple zeta from K on) with added diffuse functions, and with no counterpoise correction. Open shells are unrestricted, and so is a singlet where that lowers it. Each species has the spin that is lowest in ωB97M-V, which is the main method. ωB97M(2) is a double hybrid. Its second-order term can fail badly for a partly filled d shell, above all in the first row.", "thermal_terms": "An ideal gas at 1 bar, of rigid rotors with PBE0-D3(BJ)'s unscaled harmonic vibrations. The entropy of modes under about 100 cm⁻¹ is damped by Grimme's formula. Only one conformer counts, so entropies and free energies of floppy molecules are rough. All the methods share these terms, and the spin–orbit shift.", "charges_and_bond_orders": "Intrinsic charges and spin populations come from the DFT code's own form of intrinsic atomic orbitals, and bond orders are Wiberg–Mayer indices in similar orbitals.", "spin_orbit_coupling": "Its shift is that of self-consistent two-component PBE0, in a triple-zeta basis with spin–orbit core potentials on heavy atoms. A light degenerate radical has its first-order lowering instead, and a free F, Cl or Br atom has its hydride's shift plus that lowering (an atom's from the DFT code's built-in PBE atom)."}, "check_against_measurements": "This reaction counts as unchecked, as the check had too few cases like it. On 20 measured enthalpies of splitting dimers (halides of Li, Na, K, Al, Ga, In, Sn and Fe, and Al2Me6), ωB97M-V is off by a mean of 5 kJ/mol (3.1%), and passes the marks that were set beforehand.", "check_of_the_search": "Of 139 random reactions that were searched again, with 2.5 times the effort and other random starts, 0 of 263 species and 2 of 32 saddles came out over 4 kJ/mol lower. The largest fall in a barrier was 41 kJ/mol (13%). The reaction enthalpies moved by a mean of 0.1 kJ/mol (0.04%). That leaves out 1 whose repeat hadn't ended.", "products_less_reactants": {"enthalpy_at_298_K_kJ_per_mol": {"ωB97M-V": 155.9, "PBE0-D3(BJ)": 168.1, "r²SCAN-D4": 165.4, "ωB97M(2)": 202.7}, "agreement": "The 4 values agree on its sign. They span 47 kJ/mol, or 30% of ωB97M-V's.", "its_parts_kJ_per_mol": {"ωB97M-V electronic energy": 164.7, "spin–orbit shift": -0.2, "PBE0-D3(BJ) zero-point energy": -9.6, "heating to 298 K": 0.9}, "PBE0-D3(BJ)_entropy_at_298_K_J_per_mol_K": 241, "ωB97M-V_Gibbs_energy_at_1_bar_kJ_per_mol": {"298 K": 84, "500 K": 34, "700 K": -14}, "D3(BJ)_dispersion's_part_of_PBE0's_value_kJ_per_mol": 51.5}, "ceilings_on_the_rate": {"method": "A rough ceiling, as no path was searched: the equilibrium constant, times the rate at which the two products would rejoin if every collision of hard spheres 5 Å across did so, and at most kT/h. A barrier to rejoining, a change of spin or the need to line up makes the real rate lower, perhaps by powers of ten. It's the forward rate alone, in the high-pressure limit, so a small molecule at a reactor's pressure can be far slower, and a surface far faster. The rates aren't checked against measurements, and an error of 10 kJ/mol changes one 8-fold at 300 °C. The methods share their entropies, whose error can be tenfold too, and isn't in the spread.", "200 °C": {"log10_of_the_rate_per_s": {"ωB97M-V": 4.7, "PBE0-D3(BJ)": 3.4, "r²SCAN-D4": 3.7, "ωB97M(2)": -0.5}, "spread_across_methods_in_powers_of_ten": 5.2, "in_ωB97M-V": {"set_by": "the products' parting", "ΔH_kJ_per_mol": 154, "log10_of_the_prefactor_of_exp(−ΔH/RT)_per_s": 21.7}}, "300 °C": {"log10_of_the_rate_per_s": {"ωB97M-V": 7.7, "PBE0-D3(BJ)": 6.6, "r²SCAN-D4": 6.8, "ωB97M(2)": 3.4}, "spread_across_methods_in_powers_of_ten": 4.3, "in_ωB97M-V": {"set_by": "the products' parting", "ΔH_kJ_per_mol": 153, "log10_of_the_prefactor_of_exp(−ΔH/RT)_per_s": 21.6}}, "400 °C": {"log10_of_the_rate_per_s": {"ωB97M-V": 9.7, "PBE0-D3(BJ)": 8.8, "r²SCAN-D4": 9.0, "ωB97M(2)": 6.1}, "spread_across_methods_in_powers_of_ten": 3.6, "in_ωB97M-V": {"set_by": "the products' parting", "ΔH_kJ_per_mol": 151, "log10_of_the_prefactor_of_exp(−ΔH/RT)_per_s": 21.5}}}, "species": [{"species": "[MoCp(CO)3]2", "name": "tricarbonyl(cyclopentadienyl)molybdenum dimer", "formula": "C16H10Mo2O6", "spin": "singlet", "spins_tried": ["singlet", "triplet", "septet", "undecet"], "starts_relaxed": {"by the learned potential": 88, "by DFT, until clearly higher": 9}, "in_PBE0-D3(BJ)": {"bonds_to_the_centre": [{"ligand": "Cp", "count": 2, "binds": "by 5 of its 5 possible donor atoms", "distances_Å": {"Mo–C": [2.307, 2.307, 2.356, 2.356, 2.384]}, "sum_of_those_bonds'_orders": 1.25, "ligand's_intrinsic_charge_e": -0.19}, {"ligand": "CO", "count": 4, "distances_Å": {"Mo–C": 1.971}, "bond_order": 1.01, "relaxed_force_constant_N_per_m": 287, "ligand's_intrinsic_charge_e": -0.13}, {"ligand": "CO", "count": 2, "distances_Å": {"Mo–C": 1.953}, "bond_order": 1.05, "relaxed_force_constant_N_per_m": 315, "ligand's_intrinsic_charge_e": -0.05}], "angles_degrees": {"C–Mo–C": [78, 105], "C–Mo–Cp": [115, 127]}, "distance_between_the_centres_Å": 3.19, "bond_order_between_the_centres": 0.29, "centre's_charge_e": {"intrinsic": 0.5, "Bader": 1.27}, "dipole_moment_D": 0.0, "highest_filled_level_eV": -6.28, "orbital_gap_eV": 3.87, "zero_point_energy_kJ_per_mol": 585.3, "entropy_at_298_K_J_per_mol_K": 659, "strongest_harmonic_infrared_bands_[cm⁻¹,km/mol]": [[479, 87], [577, 274], [837, 172], [2022, 2465], [2065, 2709]], "atoms_Å": "Mo 0.000 0.000 0.000; C -0.772 1.912 1.034; C 0.572 1.692 1.460; C 1.417 1.852 0.337; C 0.602 2.172 -0.776; C -0.748 2.206 -0.349; H -1.648 1.888 1.662; H 0.890 1.473 2.467; H 2.490 1.755 0.325; H 0.951 2.361 -1.778; H -1.601 2.425 -0.972; C -1.575 -0.920 -0.747; O -2.557 -1.413 -1.085; C 1.379 -1.398 0.169; O 2.192 -2.181 0.387; C -0.641 -1.028 1.532; O -1.017 -1.618 2.440; Mo 0.724 -1.092 -2.908; C 1.497 -3.003 -3.944; C 0.153 -2.783 -4.370; C -0.692 -2.944 -3.247; C 0.123 -3.264 -2.134; C 1.473 -3.298 -2.560; H 2.374 -2.978 -4.571; H -0.165 -2.563 -5.376; H -1.766 -2.847 -3.236; H -0.226 -3.454 -1.132; H 2.325 -3.516 -1.938; C 2.299 -0.173 -2.160; O 3.282 0.319 -1.822; C -0.656 0.306 -3.077; O -1.470 1.087 -3.295; C 1.365 -0.062 -4.439; O 1.741 0.530 -5.346"}}, {"species": "MoCp(CO)3", "name": "tricarbonyl(cyclopentadienyl)molybdenum", "formula": "C8H5MoO3", "spin": "doublet", "⟨S²⟩_in_ωB97M-V": 0.756, "spins_tried": ["doublet", "quartet", "sextet"], "starts_relaxed": {"by the learned potential": 38, "by DFT, until clearly higher": 4}, "in_PBE0-D3(BJ)": {"bonds_to_the_centre": [{"ligand": "Cp", "count": 1, "binds": "by 5 of its 5 possible donor atoms", "distances_Å": {"Mo–C": [2.325, 2.325, 2.355, 2.356, 2.38]}, "sum_of_those_bonds'_orders": 1.22, "ligand's_intrinsic_charge_e": -0.27}, {"ligand": "CO", "count": 2, "distances_Å": {"Mo–C": 1.986}, "bond_order": 1.05, "relaxed_force_constant_N_per_m": 250, "ligand's_intrinsic_charge_e": -0.09}, {"ligand": "CO", "count": 1, "distances_Å": {"Mo–C": 1.957}, "bond_order": 1.09, "relaxed_force_constant_N_per_m": 293, "ligand's_intrinsic_charge_e": -0.08}], "angles_degrees": {"C–Mo–C": [82, 99], "C–Mo–Cp": [119, 128]}, "centre's_charge_e": {"intrinsic": 0.54, "Bader": 1.29}, "centre's_intrinsic_spin_population": 0.66, "dipole_moment_D": 4.03, "highest_filled_level_eV": -6.3, "orbital_gap_eV": 2.75, "zero_point_energy_kJ_per_mol": 287.9, "entropy_at_298_K_J_per_mol_K": 450, "strongest_harmonic_infrared_bands_[cm⁻¹,km/mol]": [[500, 44], [610, 43], [821, 62], [2028, 2376], [2109, 798]], "atoms_Å": "Mo 0.000 0.000 0.000; C 1.435 -1.849 -0.259; C 1.212 -1.265 -1.529; C -0.171 -1.411 -1.841; C -0.791 -2.084 -0.761; C 0.201 -2.362 0.211; H 2.382 -1.909 0.254; H 1.961 -0.816 -2.161; H -0.653 -1.091 -2.750; H -1.834 -2.354 -0.697; H 0.041 -2.864 1.153; C -1.753 0.772 0.526; O -2.781 1.205 0.785; C 0.070 1.611 -1.110; O 0.115 2.543 -1.777; C 1.182 1.088 1.167; O 1.900 1.709 1.808"}}], "notes_on_the_results": {"remarks": ["The dimer is held by a bond between its centres, with no bridge."]}, "run_times": ["search over shapes, conformers and spins, with the learned potential OrbMol-v2, 2 runs (17 to 34 atoms): 163 to 912 s each on 4 vCPUs (AMD EPYC).", "PBE0-D3(BJ) relaxations and vibrations, in the DFT code (34 atoms): 477 s on one H200.", "single points in four functionals, with PBE0's charges and bond orders, in the DFT code (34 atoms): 534 s on 16 vCPUs (AMD EPYC).", "PBE0-D3(BJ) relaxations and vibrations, in the DFT code (17 atoms): 993 s on 8 vCPUs (AMD EPYC).", "single points in four functionals, with PBE0's charges and bond orders, in the DFT code (17 atoms): 294 s on 8 vCPUs (AMD EPYC).", "PBE0 single points without and with spin–orbit coupling, in the DFT code (34 atoms): 67 s on 16 vCPUs (AMD EPYC).", "PBE0 single points without and with spin–orbit coupling, in the DFT code (17 atoms): 96 s on 8 vCPUs (AMD EPYC)."]}